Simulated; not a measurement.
{"formula": "TiBr2", "space_group": "P6_3mc", "property": "altermagnetism and spin splitting", "method": {"name": "r²SCAN+U+rVV10 (U = 1.4 eV on Ti)", "program": "dft", "known_error": "Its classing of a given order agreed with a second analysis for all 137 antiferromagnets in our tests, so it is as sure as the calculated order and structure."}, "notes": ["These values belong to the calculated collinear order, which may well not be the real one, and another order would have others.", "The remaining notes are on the crystal's structure and ground state.", "In our tests on five chlorides and bromides, the gap in r²SCAN with a U was up to 1.5 eV too narrow.", "r²SCAN+U+rVV10 can choose the wrong magnetic order, or give one to a crystal that really has none."], "caution": "The crystal's structure or ground state is in some doubt; see the notes after the results.", "structure": {"cell": {"a": 3.893, "c": 12.475}, "sites": [["Ti", "2b", "1/3", "2/3", 0], ["Br", "2a", 0, 0, 0.1218], ["Br", "2b", "1/3", "2/3", 0.3783]], "relaxed_in": "r²SCAN+U+rVV10 (U = 1.4 eV on Ti)", "starting_structure": "a calculated one from the Open Quantum Materials Database"}, "values": {"is_altermagnet": false, "largest_spin_moment_within_a_sphere_μB": 1.61, "best_other_order_less_best_altermagnet_meV_per_magnetic_atom": -17}, "ground_state": {"method": "r²SCAN+U+rVV10", "program": "dft", "energy_above_hull_meV_per_atom": 0, "magnetic_order": "antiferromagnetic"}, "notes_on_the_results": {"notes": ["In the calculated order, spins are opposed in 2/3 of the Ti–Ti pairs at 3.89 Å. The real crystal's pattern can be another.", "It isn't an altermagnet, since a translation takes one spin's atoms to the other's, which makes the two spins' bands the same at every k-point. Of the orders that were searched, the best altermagnet lies 17 meV per Ti higher. That compares the best order of each sort on the structure and k-points of the search's rougher runs, and so leaves out what each gains by relaxing.", "The remaining notes are on the crystal's structure and ground state.", "The crystal's relaxation moved far from the starting structure.", "The crystal's relaxation began in space group Pmn2_1 with 12 atoms in the primitive cell, and ended within 0.03 Å of the higher symmetry of space group P6_3mc.", "The lowest calculated mixture of competing phases rests on the fitted energy of Ti, with which that metal's compounds are usually off by 0.1 eV for each of its atoms, and seldom by over 0.3. Alloys and other metal-rich compounds of Ti are left out in r²SCAN+U+rVV10, and one of them might lower the mixture."]}}